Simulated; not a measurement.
{"material": "amorphous SiO₂/largely crystalline HfO₂ with an oxide layer of 75% Sr and 25% Te", "family": "dipole layers between amorphous silica and largely crystalline hafnia", "design": {"dopant": "Te", "codopant": "Sr", "share": 75}, "added_cations_1e14_per_cm2": {"Sr": 5.44, "Te": 1.81}, "method": "Learned potentials made this structure. NEP89 quenched the two films, and PET-MAD relaxed them, and then, with every mass set to 25 u, melted the middle of the stack at 5000 K, held it at 3200 K for 4.5 ps, cooled it to 1400 K in 9 ps and then to 100 K, and relaxed it. r²SCAN at 500 eV (PAW, Γ point, dipole correction) then relaxed it for up to 12 steps, towards 0.12 eV/Å. Atoms tagged 0 stayed where the potentials put them, and those tagged 2 moved as one body. The undoped stacks' and crystalline oxides' values were calculated beforehand in the DFT code, with the same PAW files. A threshold shift is the vacuum step of a blank, which is the same stack with a layer of HfO₂, less this stack's.", "check_against_measurements": "This method missed its check: for six elements, differences between mean shifts were 0.32 V off, where 0.25 was allowed and predicting no change gives 0.44. That supports a large change's direction, and not its size. The other quantities are unchecked. Measured with Sr alone, in other stacks: the most negative of five caps of unknown dose (Kirsch et al., Applied Physics Letters, 2008), whose shifts were 0.25 to 0.6 V in size (Sivasubramani et al., VLSI Symposium 2007). No measured shift was compared for Te.", "limits": "There is no silicon channel, gate metal or fixed charge, and the layer was put at the interface by hand. The potentials have no explicit long-range electrostatics. PET-MAD's energies favour large dipoles more than r²SCAN's do, so it probably exaggerates differences between layers. The slab's free faces can set its gap. The melt's height is fixed by an assumed volume for each oxide, which the added thickness mostly repeats.", "note": "This is one small glass. Its step scatters from glass to glass by 0.6 to 1.2 V, depending on the layer, so only the mean of many is a prediction. A state's shares are as the DFT code divides it among the atoms, and another division would give other shares.", "zero_of_the_shifts": "The blank only adds HfO₂ to HfO₂, which should shift nothing, yet its vacuum step lies 0.26 ± 0.05 V from that of the stack with no layer, for an unknown cause. So the zero of these shifts is unsure by about that much, and those from the blank were mostly more negative than the measured ones.", "threshold_shift_of_all_cells_V": {"mean": -1.175, "standard_error": 0.09, "cells": 128, "mean_from_the_stack_with_no_layer": -0.911}, "r2SCAN": {"vacuum_step_hafnia_less_silica_eV": -0.789, "slab_gap_eV": 3.366, "highest_filled_state_shares": {"O": 0.94, "Si": 0.0, "Hf": 0.05, "Sr": 0.01, "Te": 0.0}, "lowest_empty_state_shares": {"O": 0.46, "Si": 0.0, "Hf": 0.04, "Sr": 0.03, "Te": 0.47}, "threshold_shift_V": -0.594, "largest_force_left_eV_per_angstrom": 0.328, "dopants": {"Sr": {"effective_coordination_number": 5.16, "oxygen_bond_angstrom": 2.487, "share_of_its_oxygens_on_Si": 0.26, "share_of_its_oxygens_on_Hf": 0.61}, "Te": {"effective_coordination_number": 3.0, "oxygen_bond_angstrom": 1.88, "share_of_its_oxygens_on_Si": 0.0, "share_of_its_oxygens_on_Hf": 0.5}}, "Si_O_Si_bridges": 47, "oxygens_on_one_Si": 3, "O_O_bonds": 0}, "structure_from_the_learned_potentials": {"cell_angstrom": [10.5, 10.5, 29.0], "elements": "O O O O O O O O Si O Si O O O Si O Si O O Si O Si O O Si Si Si O O O Si O O O Si O Si O O O Si O O O O O O O O Si Si Si Si O Si O O O O Si O O Si O Si O Si O O O Si Si Hf O O Hf Hf O O O O Hf O O O O O Hf O Hf O O O O Hf O O Hf O Hf O Hf O O O O O O Hf O O O O Hf Hf Hf O Hf O O Hf O O O Hf O Hf O O O Hf Hf O O Hf O Hf O O O Hf O Hf O O Sr O Sr Te Sr Sr O Sr O O O O O Sr Te O O", "tags": "001010101101101100101000000111100101010101101000101000101111001110101011212122221212212111121121211212122211222212112122112122122122112111121211111111111111111111", "positions_angstrom": [[5.346, 7.885, 5.402], [6.791, 5.822, 5.802], [5.923, 0.407, 10.064], [0.037, 2.566, 6.618], [6.332, 6.424, 11.914], [3.437, 4.273, 8.036], [8.802, 5.623, 12.04], [1.665, 0.792, 5.649], [3.674, 9.049, 11.042], [7.621, 2.247, 10.09], [1.586, 2.216, 6.412], [7.309, 5.018, 9.882], [0.473, 9.346, 10.034], [2.336, 8.826, 7.148], [7.386, 0.767, 9.43], [1.872, 3.284, 10.055], [7.77, 0.373, 6.25], [4.191, 5.452, 5.778], [7.033, 3.776, 12.213], [1.474, 7.513, 7.624], [4.864, 2.05, 12.14], [8.383, 5.905, 6.072], [7.542, 0.557, 7.846], [5.347, 9.317, 7.598], [9.937, 8.491, 5.862], [5.214, 8.133, 8.713], [2.143, 9.734, 5.787], [0.811, 4.526, 11.822], [4.92, 8.599, 11.989], [3.903, 8.389, 9.585], [10.063, 0.021, 10.639], [5.153, 6.782, 7.797], [8.458, 3.424, 7.937], [1.542, 2.202, 12.493], [2.932, 2.97, 8.852], [3.527, 0.134, 10.94], [5.375, 6.476, 6.2], [7.566, 1.19, 12.532], [8.534, 5.994, 7.697], [2.332, 8.336, 11.584], [9.028, 3.075, 6.439], [9.514, 2.894, 11.809], [9.872, 4.976, 9.698], [8.937, 9.77, 5.951], [0.16, 7.036, 11.334], [9.098, 7.178, 5.325], [3.725, 9.862, 5.346], [1.899, 6.135, 6.845], [8.575, 10.344, 10.014], [8.52, 4.809, 8.807], [6.346, 8.014, 11.444], [2.922, 4.879, 6.606], [5.168, 9.394, 5.969], [10.449, 7.977, 7.316], [8.245, 10.194, 12.813], [0.84, 8.941, 5.083], [6.418, 8.032, 9.815], [0.249, 1.417, 10.296], [9.782, 10.265, 12.246], [0.668, 2.742, 11.256], [6.382, 10.398, 5.536], [2.355, 1.893, 7.798], [1.146, 7.983, 10.519], [4.238, 2.37, 9.615], [7.974, 2.501, 11.653], [8.192, 1.866, 5.742], [4.686, 1.284, 10.753], [2.261, 3.598, 5.814], [1.621, 7.187, 9.197], [8.988, 4.465, 5.587], [10.197, 5.497, 11.212], [7.346, 5.226, 11.493], [4.047, 2.286, 23.492], [0.634, 0.151, 16.438], [2.758, 4.039, 23.862], [5.729, 3.969, 18.568], [1.381, 4.038, 22.392], [0.259, 9.288, 22.096], [8.039, 5.781, 21.902], [8.034, 9.283, 21.901], [2.532, 6.159, 15.425], [4.044, 9.286, 23.493], [4.231, 4.133, 20.095], [5.512, 5.787, 22.094], [5.198, 7.536, 23.913], [4.679, 2.002, 18.87], [2.785, 9.286, 21.91], [3.275, 4.371, 16.532], [6.945, 3.977, 20.294], [0.391, 4.136, 18.475], [1.716, 5.83, 18.255], [8.003, 7.535, 23.854], [6.88, 0.48, 20.196], [9.671, 5.783, 18.213], [1.381, 7.539, 22.394], [1.626, 7.478, 20.306], [2.753, 0.536, 23.864], [3.08, 9.134, 19.813], [6.965, 7.555, 20.226], [4.049, 5.786, 23.49], [3.286, 3.512, 14.701], [6.632, 4.038, 22.387], [4.465, 9.812, 18.589], [10.444, 7.539, 23.917], [5.2, 4.037, 23.915], [2.755, 7.539, 23.866], [9.799, 9.137, 18.329], [1.606, 4.039, 20.21], [9.292, 9.286, 23.485], [2.789, 5.79, 21.909], [0.262, 2.288, 22.096], [5.508, 9.288, 22.097], [4.138, 7.468, 19.91], [9.294, 2.287, 23.486], [6.004, 0.583, 18.28], [0.45, 0.329, 18.408], [5.195, 0.537, 23.917], [3.016, 2.507, 19.77], [8.002, 0.539, 23.85], [10.442, 0.537, 23.914], [0.366, 7.396, 18.686], [9.446, 7.457, 20.107], [8.005, 4.04, 23.863], [6.966, 5.537, 18.229], [6.625, 0.538, 22.385], [8.036, 2.295, 21.902], [8.269, 9.203, 19.816], [0.264, 5.789, 22.101], [10.446, 4.036, 23.916], [2.335, 3.112, 17.872], [1.379, 0.538, 22.392], [9.294, 5.785, 23.488], [4.237, 5.504, 18.002], [9.464, 0.467, 19.954], [6.628, 7.538, 22.384], [1.962, 0.634, 19.937], [3.09, 5.797, 19.774], [3.484, 0.101, 14.761], [1.804, 8.996, 18.286], [2.787, 2.284, 21.91], [8.213, 5.756, 19.774], [5.509, 2.288, 22.097], [8.462, 2.263, 19.788], [9.451, 4.032, 19.963], [4.95, 8.4, 15.768], [1.543, 1.741, 14.789], [8.109, 10.005, 14.362], [5.608, 2.62, 14.5], [0.686, 5.866, 15.161], [5.64, 7.546, 18.053], [2.406, 8.8, 16.017], [7.492, 8.906, 12.109], [8.868, 9.043, 16.202], [5.13, 3.64, 16.6], [0.646, 4.291, 16.196], [5.862, 0.638, 16.125], [7.198, 2.336, 18.219], [7.248, 9.435, 18.037], [3.214, 3.884, 12.251], [5.26, 9.934, 14.762], [10.172, 2.235, 18.294], [0.216, 7.365, 16.227]]}, "structure_after_r2SCAN": {"cell_angstrom": [10.5, 10.5, 29.0], "elements": "O O O O O O O O Si O Si O O O Si O Si O O Si O Si O O Si Si Si O O O Si O O O Si O Si O O O Si O O O O O O O O Si Si Si Si O Si O O O O Si O O Si O Si O Si O O O Si Si Hf O O Hf Hf O O O O Hf O O O O O Hf O Hf O O O O Hf O O Hf O Hf O Hf O O O O O O Hf O O O O Hf Hf Hf O Hf O O Hf O O O Hf O Hf O O O Hf Hf O O Hf O Hf O O O Hf O Hf O O Sr O Sr Te Sr Sr O Sr O O O O O Sr Te O O", "tags": "001010101101101100101000000111100101010101101000101000101111001110101011212122221212212111121121211212122211222212112122112122122122112111121211111111111111111111", "positions_angstrom": [[5.346, 7.885, 5.402], [6.791, 5.822, 5.802], [5.933, 0.312, 10.012], [0.037, 2.566, 6.618], [6.407, 6.434, 11.908], [3.437, 4.273, 8.036], [8.839, 5.59, 12.049], [1.665, 0.792, 5.649], [3.696, 9.029, 11.028], [7.591, 2.194, 10.092], [1.586, 2.216, 6.412], [7.324, 5.01, 9.887], [0.513, 9.31, 10.015], [2.336, 8.826, 7.148], [7.401, 0.718, 9.43], [1.915, 3.237, 10.09], [7.77, 0.373, 6.25], [4.191, 5.452, 5.778], [7.063, 3.739, 12.185], [1.474, 7.513, 7.624], [4.959, 1.943, 12.045], [8.383, 5.905, 6.072], [7.542, 0.557, 7.846], [5.347, 9.317, 7.598], [9.937, 8.491, 5.862], [5.214, 8.133, 8.713], [2.143, 9.734, 5.787], [0.836, 4.477, 11.825], [4.985, 8.586, 11.913], [3.902, 8.361, 9.575], [10.11, -0.005, 10.61], [5.153, 6.782, 7.797], [8.458, 3.424, 7.937], [1.466, 2.118, 12.544], [2.932, 2.97, 8.852], [3.521, 0.107, 10.903], [5.375, 6.476, 6.2], [7.664, 1.122, 12.537], [8.534, 5.994, 7.697], [2.363, 8.304, 11.582], [9.028, 3.075, 6.439], [9.518, 2.886, 11.739], [9.884, 4.972, 9.687], [8.937, 9.77, 5.951], [0.204, 6.992, 11.344], [9.098, 7.178, 5.325], [3.725, 9.862, 5.346], [1.899, 6.135, 6.845], [8.618, 10.319, 9.998], [8.52, 4.809, 8.807], [6.419, 8.004, 11.392], [2.922, 4.879, 6.606], [5.168, 9.394, 5.969], [10.449, 7.977, 7.316], [8.358, 10.126, 12.831], [0.84, 8.941, 5.083], [6.456, 8.021, 9.769], [0.286, 1.392, 10.278], [9.882, 10.21, 12.225], [0.692, 2.717, 11.261], [6.382, 10.398, 5.536], [2.355, 1.893, 7.798], [1.172, 7.946, 10.519], [4.265, 2.304, 9.516], [7.983, 2.464, 11.641], [8.192, 1.866, 5.742], [4.705, 1.231, 10.656], [2.261, 3.598, 5.814], [1.632, 7.161, 9.188], [8.988, 4.465, 5.587], [10.229, 5.454, 11.21], [7.378, 5.192, 11.504], [4.39, 1.053, 23.238], [0.847, -0.992, 16.142], [3.101, 2.806, 23.608], [6.01, 2.767, 18.344], [1.724, 2.805, 22.138], [0.602, 8.056, 21.842], [8.382, 4.548, 21.648], [8.376, 8.05, 21.647], [2.451, 4.957, 14.787], [4.386, 8.053, 23.239], [4.523, 2.936, 19.853], [5.855, 4.554, 21.84], [5.54, 6.303, 23.659], [5.002, 0.794, 18.708], [3.128, 8.054, 21.656], [3.427, 3.221, 16.424], [7.268, 2.746, 20.045], [0.675, 2.884, 18.266], [2.046, 4.581, 17.904], [8.346, 6.302, 23.6], [7.25, -0.733, 19.957], [9.981, 4.523, 17.966], [1.723, 6.306, 22.14], [1.911, 6.233, 20.0], [3.095, -0.696, 23.61], [3.353, 7.9, 19.559], [7.295, 6.341, 19.962], [4.392, 4.553, 23.236], [3.468, 2.371, 14.64], [6.975, 2.805, 22.133], [4.829, 8.607, 18.526], [10.787, 6.306, 23.663], [5.542, 2.804, 23.661], [3.098, 6.306, 23.612], [10.094, 7.939, 18.0], [1.918, 2.837, 19.968], [9.635, 8.053, 23.231], [3.132, 4.557, 21.655], [0.604, 1.056, 21.842], [5.851, 8.056, 21.843], [4.435, 6.251, 19.693], [9.637, 1.055, 23.232], [6.3, -0.616, 18.094], [0.762, -0.892, 18.165], [5.538, -0.695, 23.663], [3.332, 1.287, 19.553], [8.345, -0.694, 23.596], [10.785, -0.696, 23.66], [0.648, 6.18, 18.348], [9.766, 6.25, 19.794], [8.348, 2.807, 23.609], [7.27, 4.312, 17.986], [6.968, -0.695, 22.131], [8.378, 1.062, 21.648], [8.591, 7.98, 19.532], [0.607, 4.556, 21.847], [10.789, 2.803, 23.662], [2.606, 1.851, 17.673], [1.721, -0.695, 22.138], [9.636, 4.552, 23.234], [4.538, 4.349, 17.779], [9.818, -0.779, 19.7], [6.971, 6.305, 22.13], [2.265, -0.599, 19.693], [3.383, 4.6, 19.521], [3.69, -1.077, 14.395], [2.119, 7.792, 17.962], [3.13, 1.051, 21.656], [8.525, 4.529, 19.517], [5.852, 1.056, 21.842], [8.771, 1.03, 19.54], [9.762, 2.799, 19.745], [4.849, 7.181, 15.696], [1.715, 0.709, 14.456], [8.278, 9.901, 14.379], [5.725, 1.463, 14.399], [0.619, 4.597, 14.962], [5.94, 6.352, 17.843], [2.421, 7.608, 15.601], [7.573, 8.879, 12.077], [9.188, 8.276, 15.823], [5.295, 2.428, 16.462], [0.926, 3.062, 16.006], [5.825, -0.565, 16.036], [7.506, 1.119, 17.97], [7.565, 8.264, 17.729], [3.265, 3.656, 12.609], [5.383, 8.667, 14.719], [10.448, 1.001, 18.056], [0.352, 6.174, 16.005]]}, "run_times": ["melt and quench of 2 cells with the learned potential PET-MAD, 64 runs (162 atoms): 2,706 to 5,179 s each on 4 vCPUs (AMD EPYC, Intel Xeon).", "r²SCAN relaxation, 128 runs (162 atoms): 121 to 1,333 s each on 16 vCPUs (AMD EPYC, Intel Xeon).", "HSE06 single point, 4 runs (162 atoms): 609 to 1,243 s each on 16 vCPUs (AMD EPYC, Intel Xeon)."]}